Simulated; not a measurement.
{"formula": "Fr2LiEuCl6", "space_group": "Fm-3m", "property": "magnetic ground state among collinear orders", "method": {"name": "r²SCAN+rVV10", "program": "dft", "known_error": "On compounds whose moments are Eu's in our tests, it told rightly whether a magnet has a net moment or is an antiferromagnet in 40 of 65, gave a net moment to 25 of the 51 antiferromagnets, and gave moments to all 6 that have no magnetic order."}, "notes": ["The moments are spins alone, and a site's is that within a sphere whose radius is about 0.4 of its atom's shortest bond.", "The values with spin–orbit coupling rest on a further run, with no atom moved and the spins started along c. All the others leave it out.", "Nearly all the compounds of Fr from which the hull is built are copies of like elements' compounds, so a missing competing phase is likelier than usual.", "r²SCAN puts Eu's filled 4f levels too high, which narrows the gap of a compound of divalent Eu or closes it, and its volume can be 5% too small. It also binds trivalent Eu too weakly, by about 0.6 eV for each Eu atom beyond its usual error, in our test against measurement.", "Beside the open 4f shell of trivalent Ce, Eu or Yb, the gap in r²SCAN+rVV10 usually opens at the 4f levels, and was 4 to 8 times too narrow in our tests on five oxides."], "caution": "Some of these results are doubtful; see the notes after them.", "structure": {"cell": {"a": 10.534}, "sites": [["Fr", "8c", 0.25, 0.25, 0.25], ["Li", "4a", 0, 0, 0], ["Eu", "4b", 0.5, 0.5, 0.5], ["Cl", "24e", 0.2454, 0, 0]], "relaxed_in": "r²SCAN+rVV10", "starting_structure": "a guess, made by putting other elements into another crystal's structure, with its cell estimated from like compounds, by learned potentials and a fit to DFT's volumes"}, "values": {"magnetic_order": "ferromagnetic", "kind_of_order_is_decided_in_this_method": false, "net_moment_μB_per_formula_unit": 6.0, "magnetisation_T": 0.24, "site_moments_μB": {"Eu": 6.13, "Cl": -0.03}, "with_spin_orbit": {"sizes_of_spin_moments_μB": {"Eu": 6.09}, "net_spin_moment_μB_per_formula_unit": 5.98}, "without_it_on_the_same_k_points": {"sizes_of_spin_moments_μB": {"Eu": 6.13}, "net_spin_moment_μB_per_formula_unit": 6.0}, "list_of_orders_from_another_structure_or_filling": [{"order": "spins opposed in 2/3 of the Eu–Eu pairs at 7.42 Å", "energy_meV_per_magnetic_atom": -0.3}, {"order": "spins opposed in 1/3 of the Eu–Eu pairs at 7.42 Å", "energy_meV_per_magnetic_atom": -0.1}, {"order": "parallel spins", "energy_meV_per_magnetic_atom": 0}, {"order": "spins opposed in all of the Eu–Eu pairs at 7.42 Å", "energy_meV_per_magnetic_atom": 0.0}]}, "ground_state": {"method": "r²SCAN+rVV10", "program": "dft", "energy_above_hull_meV_per_atom": 0}, "notes_on_the_results": {"notes": ["By their coarse meshes of k-points, the list's energies can be several meV off.", "The runs in the list of orders had another structure, spin state or filling of the orbitals than the ground state, so their energies don't measure the coupling of its spins.", "Its Eu has a moment of about 6 μB, which marks it as trivalent, or nearly so. The real trivalent ion has no moment in its ground state, since its orbital moment, which is left out here, cancels its spin. r²SCAN+rVV10 also puts its one empty majority-spin 4f level at or just above the Fermi level, which closes any real gap or makes it far too narrow.", "The magnetic order is undecided, since the lowest states are too close to rank with confidence. One of them has opposed spins and no net moment, and the values are for another. The spins lie 7.4 Å or more apart and hardly couple, so they would be paramagnetic at all but the lowest temperatures.", "No state is clearly lower than this one, of those found from 11 collinear starts. The list's distances and energies, per Eu, are from rougher runs with fewer k-points, on one structure close to the final one. With the two compared states relaxed and with the full k-points, the best other state lies 0.1 meV per Eu lower. That is so slight that parallel spins are shown by convention. In the rougher runs, an opposed order at 0.0 meV per Eu has a gap in r²SCAN+rVV10 that is 0.16 eV wider than parallel spins'.", "Parallel spins gain 208 meV per Eu on leaving the crystal's symmetry, under which the electrons share a degenerate level's orbitals equally. That comes from filling some of those orbitals rather than others, together with the distortion, and mostly from the filling if the atoms hardly move.", "Spin–orbit coupling, which the search of orders leaves out, splits an f shell's levels by itself, so the real crystal may gain nothing by distorting.", "A distortion to a lower symmetry strains the crystal by up to 0.8%, which is averaged out in the structure that is given."]}}